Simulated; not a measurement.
{"formula": "HfZr3C2Se2", "space_group": "P3m1", "property": "relaxed structure and formation energy", "method": {"name": "r²SCAN", "program": "dft", "known_error": "On compounds other than oxides and halides in our tests, it missed measured formation enthalpies by 0.06 eV per atom and volumes by 1.6% on average. Its competing phases and elements may have used one too. Put on one zero, their energies agreed within 0.13 meV per atom in nine of ten, but about one magnetic run in fifty ended in another state."}, "notes": ["A learned potential took the relaxation's first steps, and DFT finished it. No distortion of lower symmetry was looked for, except any that an order of spins or orbitals brings, so the crystal may be unstable against one.", "The values with spin–orbit coupling rest on a further run, with no atom moved. All the others leave it out.", "The hull is built from a list of measured and predicted phases of these elements, in the same method. Most of those were relaxed by a learned potential and then loosely by DFT, which in a few left the potential's cell as it was.", "In our tests the cohesive energies of 22 transition metals missed by 0.4 eV per atom on average, and a compound carries its elements' errors in proportion.", "The states at the Fermi level are averaged over about 0.1 eV.", "A label such as Zr1 counts that element's sites, in the structure's order.", "Our list of phases has no other structure of this formula, so none was compared."], "values": {"formation_energy_eV_per_atom": -1.37, "energy_above_hull_meV_per_atom": 0, "cohesive_energy_eV_per_atom": 6.84, "band_gap_eV": 0.0, "states_at_fermi_level_per_eV_per_atom": 0.17, "unenhanced_sommerfeld_coefficient_mJ_per_K2_per_mol_of_atoms": 0.4, "density_g_per_cm3": 8.06, "volume_Å3_per_atom": 16.34, "magnetic_order": "none", "formation_energy_with_spin_orbit_eV_per_atom": -1.369, "band_gap_with_spin_orbit_eV": 0.0, "states_at_fermi_level_with_spin_orbit_per_eV_per_atom": 0.17, "dimensions_of_bonding": 3, "is_polar": true, "nearest_neighbours_Å": {"Hf–C": 2.3, "Zr–C": 2.33, "Hf–Se": 2.77, "Zr–Se": 2.79}, "neighbours": {"Hf": "3 C at 2.30 Å, 3 Se at 2.77 Å, 3 Zr at 3.11 Å and 6 Hf at 3.47 Å [HfC₃Se₃ octahedron, angles 78 to 98°]", "Zr1 and Zr2": "3 C at 2.33 to 2.34 Å, 3 Se at 2.79 to 2.80 Å and 9 Zr at 3.13 to 3.47 Å [ZrC₃Se₃ octahedron, angles 76 to 96°]", "Zr3": "3 C at 2.36 Å, 3 Se at 2.79 Å, 3 Hf at 3.11 Å and 6 Zr at 3.47 Å [ZrC₃Se₃ octahedron, angles 77 to 95°]", "C1": "6 Zr (3 at 2.33 and 3 at 2.34 Å)", "C2": "3 Hf at 2.30 Å and 3 Zr at 2.36 Å", "Se1": "6 Zr at 2.79 Å", "Se2": "3 Hf at 2.77 Å and 3 Zr at 2.80 Å"}, "lowest_mixture_of_other_formulas": [{"formula": "Zr2CSe", "space_group": "P6_3/mmc", "share_of_atoms": 0.5, "formation_energy_eV_per_atom": -1.39, "structure_is_by_analogy": true}, {"formula": "HfZrCSe", "space_group": "P6_3mc", "share_of_atoms": 0.5, "formation_energy_eV_per_atom": -1.352, "structure_is_from": "OQMD"}], "energy_above_that_mixture_meV_per_atom": 0}, "structure": {"cell": {"a": 3.47, "c": 12.533}, "sites": [["Hf", "1a", 0, 0, 0], ["Zr", "1a", 0, 0, 0.3086], ["Zr", "1b", "1/3", "2/3", 0.5003], ["Zr", "1b", "1/3", "2/3", 0.8104], ["C", "1c", "2/3", "1/3", 0.4041], ["C", "1c", "2/3", "1/3", 0.9094], ["Se", "1a", 0, 0, 0.6557], ["Se", "1b", "1/3", "2/3", 0.1521]], "relaxed_in": "r²SCAN", "before_relaxation": {"source": "a calculated one from the Open Quantum Materials Database", "space_group": "P3m1", "cell": {"a": 3.469, "c": 12.619}, "sites": [["Hf", "1a", 0, 0, 0], ["Zr", "1a", 0, 0, 0.3087], ["Zr", "1b", "1/3", "2/3", 0.501], ["Zr", "1b", "1/3", "2/3", 0.8101], ["C", "1c", "2/3", "1/3", 0.4047], ["C", "1c", "2/3", "1/3", 0.9095], ["Se", "1a", 0, 0, 0.6557], ["Se", "1b", "1/3", "2/3", 0.1519]]}}, "notes_on_the_results": {"notes": ["Through its 3 C and 3 Se, Hf shares a face with 1 Zr, edges with 6 Hf and 3 Zr, and corners with 9 Zr. Through its 3 C and 3 Se, Zr1 shares a face with 1 Hf, edges with 9 Zr, and corners with 6 Hf and 3 Zr (Zr–C–Zr 180°). Through its 3 C and 3 Se, Zr2 shares a face with 1 Zr, edges with 9 Zr, and corners with 9 Zr (Zr–C/Se–Zr 138 to 180°). Through its 3 C and 3 Se, Zr3 shares a face with 1 Zr, edges with 3 Hf and 6 Zr, and corners with 3 Hf and 6 Zr (Zr–Se–Zr 138°).", "The formation energy is relative to hcp Hf, ω-Zr (lower in r²SCAN than its usual form), graphite and trigonal Se.", "The relaxed crystal is itself among the listed phases, one from OQMD.", "No lower state came from starting with parallel spins.", "Its electrons could fill whole bands, but these overlap the next by at least 0.88 eV."]}, "run_times": {"relaxation_and_ground_state": ["The learned potential PET-MAD, first guess at the structure, which DFT may not use (8 atoms): 19 s on 4 vCPUs (Intel Xeon).", "r²SCAN single point, 5 runs (8 atoms): from 13 s (300 k-points, light settings) to 27 s (784 k-points) on 4 vCPUs (AMD EPYC), summing to 94 s.", "r²SCAN relaxation (8 atoms, 363 k-points, 5 steps): 8 s on 16 vCPUs (AMD EPYC).", "r²SCAN single point with band energies (8 atoms, 450 k-points, bands at 182 k-points): 15 s on 16 vCPUs (AMD EPYC).", "r²SCAN single point with density of states (8 atoms, 225 k-points, 1,800-point k-mesh for the density of states): 27 s on 4 vCPUs (AMD EPYC).", "r²SCAN+SOC single point with density of states (8 atoms, 225 k-points, 1,800-point k-mesh for the density of states): 29 s on 16 vCPUs (AMD EPYC).", "Together these used 23 vCPU-minutes."]}}